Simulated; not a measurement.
{"formula": "RhSiTe", "space_group": "P2_1/c", "property": "band gap under pressure", "method": {"name": "r²SCAN, from cells of slightly less and more volume with the shape and atoms relaxed, at 0 K", "program": "dft", "known_error": "In our tests of r²SCAN on nine mostly stiff crystals without moments, the gap's dE/d ln V was on average 1.0 eV from the measured one and its dE/dP 7 meV per GPa, though a soft crystal's error per GPa can be many times that."}, "notes": ["The slopes leave out spin–orbit coupling, which can change them."], "caution": "The crystal's structure or ground state is in some doubt; see the notes after the results.", "values": {"gap_slope_with_pressure_meV_per_GPa": 9.9, "gap_slope_with_log_volume_eV": -1.23, "least_direct_gap_slope_with_log_volume_eV": -1.99, "hydrostatic_bulk_modulus_GPa": 124}, "structure": {"cell": {"a": 6.38, "b": 6.286, "c": 6.354, "beta": 114.82}, "sites": [["Rh", "4e", 0.2111, 0.0149, 0.2091], ["Si", "4e", 0.142, 0.1475, 0.8341], ["Te", "4e", 0.3395, 0.6193, 0.147]], "relaxed_in": "r²SCAN", "starting_structure": "a calculated one from the Alexandria database"}, "ground_state": {"method": "r²SCAN", "program": "dft", "energy_above_hull_meV_per_atom": 18, "band_gap_eV": 0.67, "band_gap_with_spin_orbit_eV": 0.64, "magnetic_order": "none"}, "notes_on_the_results": {"notes": ["With 2% less and more volume (steps of 0.02 in ln V), and the shape and atoms relaxed, the pressure changes by +2.61 and −2.36 GPa, which is a bulk modulus of 124 GPa. Each 1% of volume changes a by 0.34%, b by 0.27% and c by 0.31%, and the angles too.", "The r²SCAN gap changes by +25 meV when squeezed and by −24 meV when stretched, so dE/d ln V is −1.23 eV and dE/dP is 9.9 meV per GPa.", "The least direct gap changes by +40 meV when squeezed and by −40 meV when stretched, so its dE/d ln V is −1.99 eV and its dE/dP is 16.0 meV per GPa.", "The remaining notes are on the crystal's structure and ground state.", "Another structure of this formula, one built by analogy in space group Pbca, lies 8 meV per atom below the crystal.", "Without spin–orbit coupling, a narrow gap in r²SCAN of a compound of Sb, Te, Hg or Tl can be too wide as well as too narrow."]}, "run_times": {"this_property": ["r²SCAN relaxation in a fixed cell, 7 runs (12 atoms, 180 k-points): from 11 s (1 step) to 29 s (6 steps) on 16 vCPUs (AMD EPYC), summing to 2.2 min.", "r²SCAN single point with band energies, 3 runs (12 atoms): from 8 s (90 k-points, bands at 56 k-points) to 10 s (90 k-points, bands at 62 k-points) on 16 vCPUs (AMD EPYC), summing to 27 s.", "Together these used 43 vCPU-minutes."]}}